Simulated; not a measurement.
{"formula": "Y2CuInS4", "space_group": "Cmcm", "property": "lattice thermal conductivity", "of": {"temperature_K": 600}, "method": {"name": "the phonons' Boltzmann equation with three-phonon, four-phonon and isotope scattering, and wave-like tunnelling between branches, on forces from r²SCAN", "program": "The DFT code, phono3py 4.13 and FourPhonon 1.3, with our own scripts for the force constants", "known_error": "In our tests near 300 K, some in PBEsol, crystals that were too anharmonic for this method or had imaginary modes came out at 0.3 to 4 times the measured value."}, "notes": ["The crystal is taken as perfectly ordered, and any mixing of its elements on one kind of site, as in a solid solution, would usually lower the conductivity, and greatly if their masses differ widely.", "An element's sites are numbered in the order in which the structure lists them.", "Wavevectors q are in the reciprocal axes of the conventional cell.", "The remaining notes are on the crystal's structure and ground state.", "r²SCAN puts Cu's and Ag's filled d levels too high, so such a compound's gap is typically 0.6 to 1.1 eV too narrow, and can close."], "caution": "Some of these results are doubtful; see the notes after them.", "structure": {"cell": {"a": 3.938, "b": 13.496, "c": 13.704}, "sites": [["Y", "8f", 0, 0.3655, 0.0621], ["Cu", "4c", 0, 0.8344, 0.25], ["In", "4c", 0, 0.1043, 0.25], ["S", "4a", 0, 0, 0], ["S", "4c", 0, 0.4297, 0.25], ["S", "8f", 0, 0.2631, 0.6112]], "relaxed_in": "r²SCAN", "starting_structure": "a calculated one from the Alexandria database"}, "values": {"conductivity_W_per_m_K": null}, "ground_state": {"method": "r²SCAN", "program": "dft", "energy_above_hull_meV_per_atom": 50, "magnetic_order": "none"}, "notes_on_the_results": {"notes": ["The conductivity isn't settled, since at 600 K the calculated widths of its phonons are on average 10.9% of their frequencies, and we trust this perturbation theory only up to 8%. Without four-phonon scattering, whose calculated rates are unsure once they are so high, the mean width would be 5.6%. The fitted force constants give no imaginary phonon.", "The solution itself came to 0.61 W/(m K), as a mean over directions. That and the figures below may be far off, and count as no values. In our tests, crystals that were too anharmonic mostly came out at 0.4 to 0.9 times their measured conductivities, but CuI at 4 times. The force constants were fitted to the forces in 86 randomly displaced supercells, with Born charges found by perturbation theory with r²SCAN.", "By direction, the solution came to 0.77 W/(m K) along a, 0.45 along b and 0.62 along c.", "The heat capacity is 1.79 MJ/(m³ K). In displacements as large as classical thermal motion's, the cubic forces are 28% of the harmonic ones. The strongest bonds set that figure, which says little of a loosely held atom. Over all the modes, most of which carry little heat, the phonons' widths are on average 10.9% of their frequencies, and would be 5.6% without four-phonon scattering. Four-phonon collisions make 32% of the scattering of those that carry the heat.", "Half of the heat is carried by phonons below 73 cm⁻¹, and nine tenths below 165, in a spectrum that reaches 338 and whose widest gap runs from 173 to 201. Half is carried by free paths of over 1.5 nm, in modes that hold 3.4% of the heat capacity. Half is carried by phonons that are faster than 1.6 km/s, and half by those that live longer than 1.0 ps. These medians follow whichever modes still carry the heat, so more scattering can raise them.", "By frequency, in steps of 50 cm⁻¹ from zero, the shares of the heat are 40, 28, 19, 4, 4 and 4%, with 1% above 300. By branch, counted from the lowest at each wavevector, the first 6 carry 11, 12, 11, 2, 4 and 2%, and the other 42 together 58%.", "These are the 8 modes with the largest shares of the heat on this mesh of 650 wavevectors, each with its number of equivalent wavevectors, its frequency, speed and lifetime, and their joint share: branch 3 at q = (0, 1/5, 0), ×2, 21 cm⁻¹, 4.2 km/s, 17 ps, 4.7%; branch 3 at q = (0, 0, 1/5), ×2, 23 cm⁻¹, 4.5 km/s, 10 ps, 3.1%; branch 1 at q = (0, 0, 1/5), ×2, 11 cm⁻¹, 2.2 km/s, 32 ps, 2.4%; branch 1 at q = (0, 1/5, 1/5), ×4, 16 cm⁻¹, 2.2 km/s, 18 ps, 2.4%; branch 2 at q = (1/13, 1/5, 0), ×4, 21 cm⁻¹, 2.4 km/s, 12 ps, 2.3%; branch 2 at q = (0, 0, 1/5), ×2, 12 cm⁻¹, 2.4 km/s, 22 ps, 1.9%; branch 3 at q = (0, 1/5, 1/5), ×4, 30 cm⁻¹, 3.6 km/s, 5.2 ps, 1.8%; branch 1 at q = (0, 1/5, 0), ×2, 11 cm⁻¹, 2.1 km/s, 24 ps, 1.7%. The modes nearest Γ also stand for the longer waves that the mesh misses, so their shares, and those of the lowest frequencies, depend on the mesh. The four-phonon rates are sampled at random, so the lifetime and share of a mode that is scattered mostly that way can be far off.", "It would be 43% higher without four-phonon scattering, the same with one isotope of each element, and the same by relaxation times, which treat every collision as resisting the flow. Tunnelling between modes gives 40% of it, or 0.24 W/(m K), which is left out of the shares of the heat above. Our own correction for the longest sound waves, which phono3py's mesh samples poorly, gives 6% of the conductivity. In grains of 100 nm, whose walls scatter every phonon, it is 0.58 W/(m K), or 95% as much. That includes 0.24 W/(m K) of tunnelling, which was calculated again with the walls' scattering added to the modes' widths. Of the heat in those grains, tunnelling aside, half is carried below 80 cm⁻¹ and nine tenths below 209, and the lowest three branches carry 28%. With tunnelling, the conductivity within such a grain is 0.75 W/(m K) along a, 0.40 along b and 0.58 along c. Tunnelling isn't calculated again for the mean values without four-phonon scattering and with one isotope of each element, but is held at 0.24 W/(m K).", "By the fitted force constants, the lowest optical mode at Γ is 28 cm⁻¹, with 54% of its kinetic energy on In, 24% on S (17% on S1) and 17% on Y; and the lowest mode of the waves that double the cell, at q = (1/2, 1/2, 0), is 19 cm⁻¹, moving the atoms mostly along c, with 95% of its kinetic energy on In. Under 40 cm⁻¹ the fit can be off by tens of cm⁻¹, and can hide a weak instability. A mode can be low because its atoms are heavy, so these shares needn't show which atom is held most loosely.", "At 600 K its phonons are strongly damped. Heat then also shifts their frequencies, which is left out, and can change the value by a third or more.", "A separate calculation of its harmonic spectrum, by frozen waves, found no imaginary mode at its own wavevectors."]}, "run_times": {"this_property": ["Drawing of randomly displaced supercells: 2 s on 4 vCPUs (AMD EPYC).", "r²SCAN single point, 90 runs: from 10 s (48 atoms, 2×2×2 k-mesh) to 57 s (80 atoms, 16 k-points) on 16 vCPUs, summing to 31 min.", "r²SCAN DFPT permittivity and Born charges with their ground state (16 atoms, 80 k-points, further k-points of its own for the field's response): 64 s on 16 vCPUs (AMD EPYC).", "phono3py and FourPhonon, phonon Boltzmann transport with three-phonon scattering and randomly sampled four-phonon processes, after a fit of force constants to given forces (16 atoms, 650 three-phonon q-points): 5.0 min on 16 vCPUs (AMD EPYC).", "Together these used 9.8 vCPU-hours."]}}